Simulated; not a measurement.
{"property": "XPS core-level shifts at a defect", "host": "β-Ga₂O₃", "formula": "Ga2O3", "space_group": "C2/m", "defect": "an interstitial O next to an interstitial O", "symbol": "O_i–O_i(+2)", "charge": 2, "series": ["Core-level shifts of the host's atoms around native defects in β-Ga₂O₃"], "method": "Every value is calculated by DFT, and not measured, in the plane-wave PAW program VASP 6.6.1. The cell has 170 sites, on a lattice from r²SCAN in our DFT code, with one mean-value k-point, a cutoff of 410 eV, a finer grid for the density than usual and the PAW files Ga_d_GW and O. The start is the lowest state of this charge in an earlier search of many sites, shapes and spins, in r²SCAN and HSE06. Its relaxation is in the meta-GGA r²SCAN, as a closed shell. That state's bonds, charges and core levels are used to choose at most three atoms, within 5.5 Å of the defect. On that structure, r²SCAN, the screened hybrid HSE06 and the GGA PBEsol give each one's binding energy as the difference of two total energies (ΔSCF), without and with a whole core hole. Its electron leaves the cell, the valence electrons relax, and the atoms and the other core electrons are held. The hole has no spin, and there is no spin–orbit coupling. Such an energy holds a constant of the PAW file, so only its shift is given, from a reference in the same supercell. Our own code aligns each cell with the perfect one by its far atoms' core levels, and takes out the potential of a charged defect's images, as Kumagai and Oba's point charges (Phys. Rev. B 89, 195205) in the crystal's calculated static permittivity. Bader charges are from critic2, with the smooth valence density summed in the whole density's basins, so they can differ from all-electron ones. The warm-ups start from neutral atoms' density, which in a charged cell draws a harmless warning from VASP's mixer (BRMIX).", "definitions": "A positive shift is to a higher binding energy. It's that between two peaks of one sample, with one Fermi level, in the limit of few defects. A defect that moves the Fermi level also moves all the peaks together, which isn't counted. A charged defect's own potential is counted, with no screening by free carriers or by a nearby defect of the other sign. The initial-state part is from the Kohn–Sham core level in the ground state, and the screening part is the rest, which is negative where the electrons screen the hole better than at the reference. The final state is the one that an SCF with a closed shell reached, and there are no satellites, widths or intensities. Few atoms lie beside a dilute defect, so a shift doesn't show that its peak could be seen. A small v is a vacancy.", "lab_check": "This method missed its lab check, whose mark was a mean miss of 25%. On 36 shifts of a host's atom with one or two known bonds changed, r²SCAN's mean miss was 0.63 eV, or 56% of the measured shifts' mean size (59% in HSE06 and 52% in PBEsol). Of the 34 that were measured at 0.3 eV or more, it gave 33 the right sign and 1 almost no shift, but it gave the smaller shift of Si–H in silicon the wrong sign. All are lines of O, C, Si, Ge or As, so no metal's line was checked, and none was measured at a lone defect in a bulk crystal. They are of the same bond at a surface, at an interface or in a film, where its strain, screening and charge differ. Our shift was too large in 13 of the 14 where our defect was charged (mostly O–H), and too small in 15 of the 22 where it was neutral. On 6 shifts between two forms of a guest, mostly in heavily doped or implanted samples, r²SCAN's mean miss was 2.55 eV (89%), with every sign right. Most of that miss is from two shifts in SiO₂ between forms of opposite charge, which it made about 2.5 times too large.", "known_error": "In our tests in r²SCAN, a cell about twice as large moved 35 shifts at 16 charged defects by a mean 0.02 eV (1.5% of their mean size) and at most 0.08, and 12 shifts at 6 neutral ones by a mean 0.04 eV (6%) and at most 0.15, at a deep defect in silicon. A cutoff of 600 eV with harder PAW files for the light elements moved 20 shifts by a mean 0.01 eV (0.7%). Like atoms' core levels in the perfect cells differ by up to 0.04 eV, and mostly by under 0.01, so a shift of under 0.1 eV means little. Searching 61 defects again, with three times the random moves, found a lower state at 7 of their 183 stable charges (4%).", "lines": [{"line": "O 1s", "atom": "O2", "which": "part of the defect itself, on no site of O's own or sharing one", "neighbours_in_r²SCAN": "2 O at 1.42 to 1.44 Å", "Bader_charge_in_r²SCAN_e": -0.13, "against": "the mean line of O's sites in the perfect crystal", "note": "With the hole the lowest empty level lies only 0.07 eV in r²SCAN and 0.05 eV in PBEsol above the highest filled one, at this k-point, and the far atoms feel only part of the charge that they do of a hole in the perfect crystal (67% in r²SCAN and 55% in PBEsol). So some charge may have fallen towards that hole, or another final state may lie close by, and this shift is less sure.", "shift_eV": {"r²SCAN": 5.49, "HSE06": 5.94, "PBEsol": 5.19}, "agreement_between_methods": "The three methods agree on the sign. They span 0.75 eV, or 14% of their mean size.", "parts_in_r²SCAN_eV": {"initial_state": 5.8, "screening": -0.31}, "alignment_and_images_included_in_r²SCAN_eV": 0.69, "reference_sites_in_r²SCAN": [{"share": 0.33, "neighbours": "4 Ga at 1.87 to 2.08 Å", "Bader_charge_e": -1.31, "shift_from_the_mean_eV": 0.1}, {"share": 0.33, "neighbours": "3 Ga at 1.84 to 1.94 Å", "Bader_charge_e": -1.3, "shift_from_the_mean_eV": 0.12}, {"share": 0.33, "neighbours": "3 Ga at 1.84 to 1.94 Å", "Bader_charge_e": -1.3, "shift_from_the_mean_eV": -0.22}]}, {"line": "O 1s", "atom": "O1", "which": "of the O at and around the defect, the one with the largest initial-state shift, which is part of the defect itself, on no site of O's own or sharing one", "neighbours_in_r²SCAN": "2 O at 1.42 to 1.44 Å and 1 Ga at 2.15 Å", "Bader_charge_in_r²SCAN_e": -0.17, "against": "the mean line of O's sites in the perfect crystal", "note": "With the hole the lowest empty level lies only 0.08 eV in r²SCAN and 0.05 eV in PBEsol above the highest filled one, at this k-point, and the far atoms feel only part of the charge that they do of a hole in the perfect crystal (67% in r²SCAN and 60% in PBEsol). So some charge may have fallen towards that hole, or another final state may lie close by, and this shift is less sure.", "shift_eV": {"r²SCAN": 5.56, "HSE06": 5.95, "PBEsol": 5.28}, "agreement_between_methods": "The three methods agree on the sign. They span 0.67 eV, or 12% of their mean size.", "parts_in_r²SCAN_eV": {"initial_state": 6.03, "screening": -0.47}, "alignment_and_images_included_in_r²SCAN_eV": 0.69, "reference_sites_in_r²SCAN": [{"share": 0.33, "neighbours": "4 Ga at 1.87 to 2.08 Å", "Bader_charge_e": -1.31, "shift_from_the_mean_eV": 0.1}, {"share": 0.33, "neighbours": "3 Ga at 1.84 to 1.94 Å", "Bader_charge_e": -1.3, "shift_from_the_mean_eV": 0.12}, {"share": 0.33, "neighbours": "3 Ga at 1.84 to 1.94 Å", "Bader_charge_e": -1.3, "shift_from_the_mean_eV": -0.22}]}, {"line": "Ga 2p", "atom": "Ga12", "which": "of the Ga at and around the defect, the one with the largest initial-state shift, which is on or near a site of its own, 2.6 Å from the nearest part of the defect", "neighbours_in_r²SCAN": "4 O at 1.79 to 2.08 Å", "Bader_charge_in_r²SCAN_e": 1.9, "against": "the line of Ga on the same kind of site in the perfect crystal", "shift_eV": {"r²SCAN": 1.39, "HSE06": 1.42, "PBEsol": 1.3}, "shift_from_the_mean_line_of_all_its_sites_eV": {"r²SCAN": 1.43, "HSE06": 1.46, "PBEsol": 1.37}, "agreement_between_methods": "The three methods agree on the sign. They span 0.12 eV, or 9% of their mean size.", "parts_in_r²SCAN_eV": {"initial_state": 1.44, "screening": -0.05}, "alignment_and_images_included_in_r²SCAN_eV": 0.67, "reference_sites_in_r²SCAN": [{"is_this_atom's": true, "share": 0.5, "neighbours": "4 O at 1.84 to 1.87 Å", "Bader_charge_e": 1.91, "shift_from_the_mean_eV": 0.04}, {"share": 0.5, "neighbours": "6 O at 1.94 to 2.08 Å", "Bader_charge_e": 2.0, "shift_from_the_mean_eV": -0.04}]}], "structure_in_r²SCAN": {"shape": "One O lies between the sites, with 2 O at 1.42 to 1.44 Å. One O lies 0.90 Å from a 3-fold site of O, with 2 O at 1.42 to 1.44 Å and 1 Ga at 2.15 Å. Those two atoms are 1.44 Å apart. Of the host's other atoms, these have drawn apart: O–Ga from 1.94 to 2.90 Å. The site of O that holds O and O is of kind 3 of 3, which has 3 Ga at 1.84 to 1.94 Å in the perfect crystal.", "largest_force_eV_per_Å": 0.03, "triplet_above_the_closed_shell_at_this_structure_and_k_point_eV": 3.27, "nearest_and_most_shifted_atoms": {"columns": "atom, x, y and z (Å from the defect's middle), Bader charge (e), and initial-state shift (eV; Ga 2p and O 1s) from its own site in the perfect crystal, or for one of the defect's own atoms from its reference", "rows": ["O1 0.170 -0.412 -0.567 -0.17 +6.03", "O2 -0.170 0.412 0.567 -0.13 +5.80", "O3 -1.587 0.464 0.619 -0.63 +4.20", "O4 1.010 -1.447 -0.078 -0.61 +3.39", "Ga5 1.348 0.793 -1.895 +1.99 +1.12", "O6 -0.662 0.687 -2.467 -1.28 +0.81", "Ga7 1.363 2.118 1.222 +1.94 +0.72", "O8 1.009 2.194 -0.597 -1.29 +0.49", "Ga9 1.534 -1.007 1.747 +1.93 +1.20", "O10 -0.018 -0.983 2.721 -1.29 +0.84", "O11 0.002 2.064 2.543 -1.29 +0.69", "Ga12 -2.138 0.593 -1.384 +1.90 +1.44", "O13 2.364 0.590 1.569 -1.27 +0.82", "Ga14 1.306 -2.622 -1.728 +2.00 +0.89", "O15 1.413 -0.905 -2.963 -1.30 +1.05", "O16 -0.601 -2.432 -2.288 -1.30 +0.71"]}, "primitive_cell_Å": ["0.0000 3.0398 0.0000", "-1.3888 0.0000 5.6410", "6.1283 -1.5199 0.0022"], "supercell_matrix": [[-2, -2, -1], [-4, 1, 0], [1, -1, -2]], "nearest_image_Å": 12.6}, "run_times": ["r²SCAN relaxation in VASP, with core levels and a triplet's single point (172 atoms): 2,789 s on 16 vCPUs (AMD EPYC).", "r²SCAN relaxation of the perfect cell in VASP, with core levels (170 atoms): 1,010 s on 16 vCPUs (AMD EPYC).", "r²SCAN single point in VASP, and its Bader charges in critic2, 2 runs (170 to 172 atoms): 614 to 638 s each on 16 vCPUs (AMD EPYC).", "r²SCAN single points without a core hole and with each, in VASP, from a semilocal warm-up, 3 runs (170 to 172 atoms): 1,488 to 2,180 s each on 16 vCPUs (AMD EPYC).", "HSE06 single point without a core hole, in VASP, from a semilocal warm-up, 2 runs (170 to 172 atoms): 2,278 to 2,408 s each on 16 vCPUs (AMD EPYC).", "HSE06 single point with a core hole, in VASP, from a semilocal warm-up, 8 runs (170 to 172 atoms): 2,048 to 3,092 s each on 16 vCPUs (AMD EPYC, Intel Xeon).", "PBEsol single points without a core hole and with each, in VASP, from a semilocal warm-up, 3 runs (170 to 172 atoms): 679 to 1,498 s each on 16 vCPUs (AMD EPYC, Intel Xeon).", "PBEsol single point without a core hole, in VASP, from a semilocal warm-up (170 atoms): 371 s on 16 vCPUs (AMD EPYC)."]}